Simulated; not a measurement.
{"formula": "Cu2GaAlO4", "space_group": "P-3m1", "property": "point defect", "of": {"defect": "Al on Ga's site"}, "method": {"name": "r²SCAN supercell at one k-point, searched from several starting structures in PBEsol, corrected for its size, and set against HSE06's band edges", "program": "VASP 6.6.1, with our DFT code for the band edges and the permittivity, and pydefect 0.10.1 for the correction"}, "notes": ["Charges from +2 to −2 were calculated, in a supercell of 96 atoms whose images lie 10.1 Å apart. There, at one mean-value k-point, away from Γ, VASP relaxed 14 defect structures with PBEsol, and then, with r²SCAN, the best at each charge that the defect held. A relaxation stops, often at its first step in the second functional, once it is predicted to gain under 4 meV more in the first or 8 meV in the second, and that gain is counted. One that runs out of steps may have up to 50 meV left. The size correction (after Kumagai and Oba) uses a static permittivity of 6.8 to 10.7 by axis.", "An electron that might trap itself beside it wasn't sought. Only the nearest neighbours are listed, so longer bonds may be left out.", "The remaining notes are on the crystal's structure and ground state.", "r²SCAN binds monovalent Cu in oxides too weakly against divalent Cu and the metal, by about 0.1 eV for each Cu atom in our test against measurement. So it makes Cu₂O unstable against CuO and Cu, though the real one is stable.", "r²SCAN puts Cu's and Ag's filled d levels too high, so such a compound's gap is typically 0.8 to 1.5 eV too narrow, and can close."], "caution": "Some of these results are doubtful; see the notes after them.", "values": {"stable_charges": null, "transition_levels": null, "formation_energy_with_fermi_level_at_valence_band_top_eV": null, "formation_energy_with_fermi_level_in_mid_gap_eV": null}, "structure": {"cell": {"a": 2.905, "c": 11.375}, "sites": [["Cu", "2d", "1/3", "2/3", 0.2534], ["Ga", "1a", 0, 0, 0], ["Al", "1b", 0, 0, 0.5], ["O", "2d", "1/3", "2/3", 0.0905], ["O", "2d", "1/3", "2/3", 0.4167]], "relaxed_in": "r²SCAN", "starting_structure": "a calculated one from the Open Quantum Materials Database"}, "ground_state": {"method": "r²SCAN", "program": "our DFT code", "energy_above_hull_meV_per_atom": 10, "magnetic_order": "none"}, "notes_on_the_results": {"notes": ["The band edges are HSE06's, by our DFT code, 2.9 eV apart. Aligned by the mean electrostatic potential, HSE06's valence-band top lies 0.84 eV below r²SCAN's, and its conduction-band bottom 0.31 eV above r²SCAN's, whose gap is 1.74 eV with the supercell's settings. Unless it is said below, a deep level stays put while those edges move, so its depth changes by that edge's shift.", "The defect's levels aren't settled, since the search for a trapped hole found only one that has at most a quarter of its orbital on any one atom, and whose depth this method can't give.", "What follows is what came out all the same, and none of it is settled. The states that are counted give no level in the gap.", "At a charge of 0, it has 6 O at 1.91 Å, where Ga had 6 O at 1.97 Å.", "Formation energy, not settled: −0.17 eV with the Fermi level in mid-gap (−0.17 eV at the valence-band top and −0.17 eV at the conduction-band bottom), under the conditions of growth that favour the defect most, with chemical potentials, counted from the elements at 0 K, of −5.87 eV for Al and −2.76 eV for Ga, in equilibrium with solid CuAlO₂ from the Materials Project and solid CuGaO₂ from the Materials Project. Where the energy is below zero, the defect would form until it had moved the Fermi level. These energies put the crystal 10 meV per atom above its competing phases of other formulas, which is within the functional's error, so it is taken as level with them, which narrows the chemical potentials' range or fixes them.", "These further numbers aren't settled. At a charge of +1 the search for a trapped hole found one that is bound by 0.17 eV, but only 20% of it lies on its leading atom. The distortion that traps the hole costs 0.25 eV, so that its light would peak at 2.47 eV."], "on_the_method": {"known_error": "This sort of defect wasn't checked systematically, but donors' levels deeper than 0.1 eV were 0.4 eV from measured ones on average, and anion vacancies' 0.6 eV; formation energies were 0.5 eV off for Schottky and Frenkel pairs, nearly all in halides, and a like calculation of neutral oxygen vacancies was 0.8 eV off."}}, "run_times": {"this_property": ["Our DFT code, r²SCAN single point (8 atoms, 128 k-points): 5 s on 4 vCPUs (AMD EPYC).", "Our DFT code, HSE06 single point with band energies (8 atoms, 128 k-points, bands at 3 k-points): 24 s on 16 vCPUs (AMD EPYC).", "Our DFT code, r²SCAN single point with band energies (8 atoms, 300 k-points, bands at 4 k-points): 7 s on 4 vCPUs (AMD EPYC).", "Our DFT code, r²SCAN DFPT Γ-point phonons, permittivity and Born charges with their ground state (8 atoms, 225 k-points, further k-points of its own for the field's response): 20 s on 16 vCPUs (AMD EPYC).", "pydefect, finite-size charge corrections, 13 runs: 2 to 4 s each on 4 vCPUs (AMD EPYC), summing to 37 s.", "Its runs, timed or not, include those on the perfect crystal, and any on an element, but not those behind its hull of competing phases."]}}